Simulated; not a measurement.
{"material": "amorphous Si₄₀B₃₃Al₂₇ oxide", "family": "silicate glasses and oxynitrides", "design": {"base": "Si", "second": "Al", "second_percent": 27, "third": "B", "third_percent": 33, "fourth": null, "fourth_percent": 0, "nitrogen": 0}, "nominal_atomic_percent": {"Al": 10.0, "B": 12.22, "O": 62.96, "Si": 14.81}, "method": "One cell of this glass, which learned potentials quenched from the melt and DFT then relaxed. One cell's values scatter about the glass's. Springs kept the hot anions from pairing. So fast a quench leaves more disorder than a real glass has, and the composition may really crystallise or unmix. VASP then calculated the cells in r²SCAN+rVV10 at one k-point, without spin. A cell counts as relaxed if no force is over 0.15 eV/Å. A learned potential proposes how the ions follow a strain or a field, and directions in which it slides are pinned. That can leave one cell's modulus a fifth too high. The moduli are Voigt's averages, an upper bound. Neighbours are counted within 1.32 times the cation's usual distance to its three nearest anions, and their means are over the cations. The mean bond length averages each kind of bond's median. The formation energy is from the elements' crystals and molecules, whose runs had their own cutoff and k-meshes, with no correction. The electrons' responses are plain r²SCAN's. The spectrum is of independent electrons on a finer mesh, with the empty bands raised by HSE06's shift. Tauc's line is fitted where α is 30,000 to 200,000 per cm, and no gap is given where it ends well below the cells' lowest transitions. The index is at 633 nm, from ε∞ in a finite field, with that spectrum's dispersion.", "check_against_measurements": {"summary": "Against measurements on dense films and bulk glasses of oxides and oxynitrides, this method's mean error, and its root-mean-square error in a change, were: density 1% low and 5% (45 cases); Young's modulus 18% low and 21% (29 cases); index 1% high and 3% (34 cases); dielectric constant κ 3% low and 37% (76 cases); Tauc gap 13% low and 23% (31 cases, and 1 with no value). Over amorphous materials of all sorts, they were 1% high and 2% for 50 bond lengths, and 1% high and 13% for 53 coordination numbers. No formation energy or thermal conductivity was compared.", "properties": {"density": {"bar": "met", "least_change_taken_as_resolved": "12%"}, "Young's modulus": {"bar": "missed, with an error in a change of 21% (23% among films), against a bar of 11% and 64% for predicting no change", "least_change_taken_as_resolved": "26%"}, "refractive index": {"bar": "missed, with an error in a change of 4.1% among films, against a bar of 3.5% and 19% for predicting no change", "least_change_taken_as_resolved": "7%"}, "dielectric constant κ": {"bar": "missed, with an error in a change of 37% (45% among films), against a bar of 15% and 90% for predicting no change", "least_change_taken_as_resolved": "57%"}, "Tauc gap": {"bar": "missed, with an error in a change of 23%, against a bar of 9% and 39% for predicting no change", "least_change_taken_as_resolved": "26%"}, "mean bond length": {"bar": "missed, with an error in a change of 2.7% among films, against a bar of 2% and 22% for predicting no change", "least_change_taken_as_resolved": "4%"}, "mean coordination number": {"bar": "missed, with an error in a change of 13% (15% among films), against a bar of 10% and 69% for predicting no change", "least_change_taken_as_resolved": "17%"}}}, "atoms_in_the_cell": {"Al": 10, "B": 12, "O": 63, "Si": 15}, "density_g_per_cm3": 2.247, "youngs_modulus_gpa": 58.18, "mean_coordination": 3.703, "mean_bond_length_angstrom": 1.588, "formation_energy_ev_per_atom": -2.858, "static_dielectric_constant": 4.267, "refractive_index": 1.5, "tauc_gap_ev": 7.115, "bulk_modulus_gpa": 31.974, "shear_modulus_gpa": 24.308, "electronic_dielectric_constant": 2.226, "hse06_gap_between_levels_at_gamma_ev": 6.101, "failures": [], "structure_from_the_learned_potential": {"cubic_cell_side_angstrom": 11.089, "positions_angstrom": {"Al": [[6.002, 2.965, 10.05], [9.061, 0.759, 0.478], [0.362, 7.468, 9.807], [10.234, 8.891, 5.269], [6.583, 7.436, 8.533], [10.457, 0.174, 3.587], [3.323, 1.519, 5.317], [10.283, 3.047, 5.21], [7.066, 9.48, 10.239], [7.943, 4.783, 4.016]], "B": [[2.278, 6.343, 4.257], [6.912, 5.71, 6.557], [6.968, 2.889, 1.907], [4.114, 7.917, 7.144], [0.707, 0.501, 1.121], [7.604, 3.182, 6.277], [10.517, 6.658, 1.203], [3.931, 8.002, 4.748], [1.575, 10.602, 5.362], [5.163, 4.346, 1.385], [7.605, 0.639, 2.516], [0.297, 3.459, 9.742]], "O": [[4.912, 7.706, 3.832], [7.598, 8.976, 8.48], [8.961, 0.549, 2.277], [9.591, 7.617, 9.445], [7.241, 6.285, 3.546], [9.767, 8.586, 6.899], [7.17, 8.673, 4.765], [10.752, 5.998, 2.359], [9.728, 4.71, 4.377], [3.537, 0.024, 8.724], [4.607, 5.35, 0.666], [10.625, 1.739, 4.209], [7.276, 6.002, 7.81], [9.217, 10.14, 4.438], [0.436, 3.431, 6.324], [2.484, 1.889, 7.034], [2.032, 3.598, 2.263], [8.127, 10.534, 10.998], [1.001, 0.539, 8.859], [1.047, 5.841, 4.573], [10.151, 3.58, 9.205], [6.934, 10.936, 3.374], [1.859, 10.428, 6.722], [8.801, 2.714, 6.053], [5.174, 1.491, 10.286], [0.847, 9.141, 9.903], [9.228, 7.173, 0.948], [3.095, 3.479, 10.977], [3.032, 5.902, 9.639], [2.621, 7.641, 4.532], [5.028, 4.232, 9.414], [0.375, 6.736, 0.269], [4.321, 8.568, 5.938], [7.357, 4.567, 5.814], [0.431, 10.95, 2.224], [5.023, 7.905, 8.129], [3.199, 5.528, 3.702], [0.827, 6.453, 8.505], [10.027, 7.398, 4.467], [8.965, 2.484, 0.201], [9.83, 10.278, 8.893], [8.593, 5.185, 10.502], [0.451, 10.005, 4.836], [2.3, 0.336, 4.608], [7.297, 11.079, 5.952], [10.822, 0.268, 0.005], [6.881, 1.542, 1.771], [6.509, 2.499, 6.639], [4.767, 0.785, 5.837], [2.55, 4.694, 7.266], [7.539, 3.51, 2.94], [1.342, 3.228, 8.912], [6.053, 0.377, 8.141], [6.282, 3.628, 0.852], [5.43, 9.925, 10.16], [2.947, 7.237, 7.276], [3.283, 3.037, 4.566], [0.5, 3.541, 0.011], [7.523, 3.107, 9.275], [1.709, 1.378, 0.85], [7.136, 7.514, 10.337], [4.697, 3.835, 2.538], [6.13, 6.562, 5.854]], "Si": [[8.59, 6.779, 10.614], [9.217, 8.898, 8.328], [0.135, 10.542, 9.668], [6.137, 0.9, 6.631], [5.021, 0.184, 9.386], [10.663, 6.042, 3.96], [7.6, 10.203, 4.653], [1.839, 3.004, 0.771], [2.335, 6.048, 8.162], [3.241, 3.969, 3.293], [2.263, 0.408, 7.863], [3.89, 4.774, 10.38], [1.634, 3.36, 7.326], [8.797, 3.574, 10.1], [6.377, 7.313, 4.418]]}}, "structure_relaxed_by_dft": {"cubic_cell_side_angstrom": 11.056, "positions_angstrom": {"Al": [[5.99, 2.965, 10.016], [9.053, 0.733, 0.494], [0.376, 7.427, 9.758], [10.202, 8.846, 5.24], [6.528, 7.442, 8.492], [10.394, 0.167, 3.59], [3.346, 1.496, 5.322], [10.24, 3.044, 5.241], [7.047, 9.435, 10.233], [7.903, 4.762, 4.003]], "B": [[2.271, 6.33, 4.251], [6.789, 5.676, 6.499], [6.952, 2.871, 1.889], [4.095, 7.969, 7.061], [0.723, 0.521, 1.137], [7.572, 3.176, 6.296], [10.474, 6.585, 1.182], [3.88, 8.038, 4.669], [1.562, 10.576, 5.349], [5.18, 4.371, 1.371], [7.554, 0.617, 2.518], [0.32, 3.452, 9.722]], "O": [[4.868, 7.73, 3.756], [7.573, 8.959, 8.463], [8.917, 0.542, 2.287], [9.559, 7.589, 9.408], [7.197, 6.26, 3.523], [9.734, 8.548, 6.87], [7.118, 8.608, 4.808], [10.699, 5.923, 2.339], [9.683, 4.68, 4.389], [3.538, 11.055, 8.715], [4.631, 5.381, 0.652], [10.512, 1.725, 4.235], [7.168, 6.003, 7.744], [9.17, 10.071, 4.407], [0.483, 3.412, 6.293], [2.514, 1.878, 7.028], [2.068, 3.61, 2.282], [8.131, 10.455, 11.001], [1.014, 0.55, 8.847], [1.045, 5.797, 4.545], [10.138, 3.546, 9.179], [6.89, 10.868, 3.377], [1.85, 10.392, 6.712], [8.801, 2.759, 6.166], [5.135, 1.509, 10.267], [0.849, 9.101, 9.869], [9.186, 7.128, 0.942], [3.104, 3.518, 10.949], [3.052, 5.936, 9.586], [2.569, 7.653, 4.471], [5.033, 4.244, 9.374], [0.356, 6.656, 0.231], [4.268, 8.631, 5.851], [7.288, 4.542, 5.779], [0.43, 10.952, 2.244], [5.012, 8.005, 8.043], [3.233, 5.512, 3.769], [0.837, 6.434, 8.436], [10.003, 7.365, 4.423], [8.929, 2.453, 0.202], [9.812, 10.256, 8.858], [8.562, 5.152, 10.443], [0.434, 9.983, 4.827], [2.291, 0.347, 4.603], [7.303, 11.026, 5.958], [10.805, 0.263, 0.015], [6.826, 1.523, 1.78], [6.477, 2.468, 6.62], [4.761, 0.72, 5.855], [2.597, 4.68, 7.236], [7.535, 3.493, 2.916], [1.372, 3.235, 8.891], [6.064, 0.357, 8.16], [6.278, 3.618, 0.828], [5.416, 9.901, 10.192], [2.962, 7.227, 7.196], [3.351, 3.009, 4.569], [0.515, 3.546, 0.028], [7.505, 3.072, 9.221], [1.725, 1.396, 0.853], [7.099, 7.482, 10.297], [4.724, 3.868, 2.533], [5.968, 6.484, 5.777]], "Si": [[8.557, 6.746, 10.567], [9.19, 8.876, 8.299], [0.147, 10.512, 9.646], [6.132, 0.865, 6.642], [5.011, 0.178, 9.393], [10.624, 5.992, 3.941], [7.559, 10.134, 4.656], [1.861, 3.023, 0.786], [2.356, 6.051, 8.101], [3.282, 3.967, 3.315], [2.272, 0.399, 7.851], [3.901, 4.806, 10.338], [1.672, 3.352, 7.306], [8.775, 3.54, 10.057], [6.302, 7.28, 4.379]]}}, "run_times": ["melt and quench on the learned potential PET-MAD-S 1.6 (with VASP's single points, to correct its pressure), 5 runs (97 to 100 atoms): 4,024 to 6,864 s each on 4 vCPUs (AMD EPYC, Intel Xeon).", "r²SCAN+rVV10 relaxation in VASP, 6 runs (97 to 100 atoms): 251 to 641 s each on 16 vCPUs (AMD EPYC, Intel Xeon).", "r²SCAN response to a field in VASP, 4 runs (97 to 100 atoms): 545 to 1,425 s each on 16 vCPUs (AMD EPYC, Intel Xeon).", "r²SCAN response to a field in VASP (again, by damped steps, as the Born charges had missed their sum rule), 2 runs (100 atoms): 1,688 to 1,751 s each on 16 vCPUs (AMD EPYC).", "r²SCAN+rVV10 force constants in VASP, 4 runs (97 to 100 atoms): 462 to 687 s each on 16 vCPUs (AMD EPYC).", "r²SCAN+rVV10 elastic constants in VASP, 6 runs (97 to 100 atoms): 679 to 1,409 s each on 16 vCPUs (AMD EPYC, Intel Xeon).", "HSE06 levels in VASP, 4 runs (97 to 100 atoms): 97 to 196 s each on 16 vCPUs (AMD EPYC, Intel Xeon).", "r²SCAN optical spectrum in VASP, 4 runs (97 to 100 atoms): 419 to 1,190 s each on 16 vCPUs (AMD EPYC).", "melt and quench on the learned potential PET-MAD-S 1.6 (97 atoms): 5,557 s on 4 vCPUs (AMD EPYC)."]}